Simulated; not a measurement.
{"property": "core-level binding energies and their shifts (XPS)", "surface": "amorphous SiO₂ with 4.1 OH per nm²", "species": "SiMe3(OH) (hydroxytrimethylsilane), adsorbed whole. No atom of it is within bonding distance of the surface. It donates 1 hydrogen bond and accepts 1 hydrogen bond.", "structure_from": "r²SCAN+rVV10 in our DFT code relaxed it, after a search with a learned potential. It's the lowest structure found in which the adsorbate stays whole, and its reactions, which may lead lower, weren't searched for. In that functional it lies at -1.13 eV from the clean slab and the free adsorbate.", "series": ["Core levels after adsorption of trimethylsilyl compounds, Me3SiX, on amorphous SiO₂ with 4.1 OH per nm², changing the group X", "Core levels after adsorption of SiMe3(OH) on hydroxylated amorphous oxides, changing the oxide", "Core levels after adsorption of SiMe3(OH) on hydroxylated SiO₂, changing its form and face", "Core levels after adsorption of SiMe3(OH) on the metals, nitrides and oxides that meet in selective deposition, changing the surface"], "slab": "The slab was cut from a glass that the learned potential PET-MAD-S 1.6 quenched from the melt, and that r²SCAN+rVV10 relaxed to zero stress. Its lower part is held, and the cut bonds there are capped with H or OH. That potential chose which silanols to condense, and annealed the top, and r²SCAN+rVV10 then chose among several forms. Here its cell has 61 O, 30 Si, 22 H and 3 C in all, on 1.45 nm², which makes 0.69 of the added species per nm². This is one patch of 1.5 nm² of one glass, whose sites differ from each other and from other patches'. It has strained small rings, and hollows about 5 Å deep. The clean face is metastable, as a rearranged form of a slab of 101 atoms lies about 1.6 eV lower in r²SCAN+rVV10.", "definition": "A binding energy is the energy that takes one electron out of that atom's core shell, with the other electrons relaxed and the nuclei held, as in the main line of an X-ray photoelectron spectrum (XPS). It counts from the clean face's vacuum level, with the substrate's own lines held where they are on the clean face, as spectra are aligned in practice. A measured spectrum counts from the sample's Fermi level, and so lies several eV lower, so it's the distances between the lines here, the substrate's included, that compare with one. A shift is this line less the other, so that a positive one is a higher binding energy. Its initial-state part is the change in the depth of the shell's Kohn–Sham level without a hole, and its final-state part is the rest, which is negative where the hole is better screened. Satellites, multiplets and vibrations are left out.", "method": "Plane-wave PAW DFT in VASP 6.6.1, in r²SCAN, HSE06 and PBEsol, all on that one structure, with a cutoff of 450 eV, real-space projectors, Gaussian smearing of 0.05 eV, the Γ point, and the Coulomb kernel cut off across the vacuum. The PAW files are O, Si_GW, H and C. Each energy is the difference of two self-consistent total energies, with and without the hole (ΔSCF). The hole is spherical and has no spin, and the rest of the core is frozen. The runs have no spin. The electron leaves the slab. Our own classical correction turns the thin slab, with a hole in every cell, into a thick solid with one hole. It treats the hole as a charge in a layered dielectric (after Komsa and Pasquarello, Phys. Rev. Lett. 110, 095505, 2013), whose permittivity is the slab's own answer to a field in r²SCAN. With a hole the bands' fillings are held, with few or no empty bands, so VASP's warnings of too few bands and of their order are expected. The energy is minimised until a step gains under 3 meV, or for at most 16 steps (twice, if those still gain over 30), in PBEsol from the ground state's orbitals, and then in each other functional from the last one's. That aims at the state which grows out of the ground state, though where the hole pulls an empty level down, electrons can drift into it. Charges are Bader's, from critic2, and count the hole's own. They're only a rough guide to a shift, since a hole makes its atom's basin swell, and the border between two atoms of one element moves easily. So a species' gain of Bader electrons overstates what the hole draws from the slab, most of all where its atom is bonded to the surface. A bond here is a distance within about 0.4 Å of the sum of two covalent radii.", "scale": "The calculation gives only differences, so each functional is made to match one measured line of each element, which no shift depends on: Si 2p3/2 at 107.1 eV in SiH4 gas (our estimate from the 107.3 eV that Ozaki et al., 2016 give for Si 2p, which we take for the doublet's centre); O 1s at 539.9 eV in H2O gas (as given by Ozaki et al., 2016); C 1s at 290.84 eV in CH4 gas (as given by Wang and Chong, 2025).", "known_errors": "Our lab check was on OH, water and small molecules on oxides, half of them on TiO₂. r²SCAN missed 14 measured shifts between two lines of one element in one sample by 0.30 eV on average, or 11% of their mean size (HSE06 by 0.31 eV and PBEsol by 0.29 eV), and by 1.1 at most, and had the right sign in 14 of the 14 of 0.2 eV or more. It missed 4 distances between lines of unlike elements by 0.34 eV on average, or 0.16% (HSE06 by 0.26 eV and PBEsol by 0.53 eV), and by 0.5 at most. That met our own marks. It had no case like this one, with such a species on this sort of substrate, so these values' errors may be larger. On the molecules by which we chose the PAW files, r²SCAN's shifts differed on average from those of all-electron PySCF, whose whole core relaxes, by 0.18 eV for Si (7%; 6 molecules; 0.11 eV in the final-state part alone), 0.03 eV for O (2%; 8 molecules; 0.05 eV in the final-state part alone) and 0.05 eV for C (1%; 10 molecules; 0.03 eV in the final-state part alone). In tests on a few insulators and semiconductors, a line moved by 0.03 eV on average and 0.16 at most with the holes twice as far apart, at the same coverage (21 holes, in PBEsol); by 0.03 eV on average and 0.10 at most with a thicker slab (9 holes, in PBEsol); by 0.01 eV on average and 0.08 at most with a finer k-mesh (15 holes, in PBEsol); by 0.03 eV on average and 0.13 at most with a cutoff of 600 eV and exact projectors (9 holes, in r²SCAN). Between our thin slabs of one compound, the distance of the substrate's own lines from each other varies by up to about 0.4 eV (0.7 in SrTiO₃). No shift of a surface species from a free molecule was checked against measurements, and such a one also has the error of the face's vacuum level. The lines are for this coverage, and include the field of the species in the other cells. In three PBEsol tests outside metals, a quarter of the coverage moved a line by 0.14 to 0.37 eV, or 14 to 27% of the species' change to the vacuum level. A line also depends on its structure: bonds 0.02 Å shorter moved one molecule's Hf 4f by 0.22 eV.", "substrate": {"about": "Its own lines are of a hole on one atom near the clean slab's middle, which is only 5 Å under its outermost atoms, moved by their initial-state shifts to the mean of that element's atoms there.", "binding_energy_eV": {"Si 2p3/2": {"r²SCAN": 108.86, "HSE06": 108.91, "PBEsol": 108.59}, "O 1s": {"r²SCAN": 538.2, "HSE06": 538.17, "PBEsol": 538.16}}, "standard_deviation_of_those_atoms'_levels_in_r²SCAN_eV": {"Si": 0.18, "O": 0.16}, "electronic_permittivity_in_the_slab's_middle_in_r²SCAN": 2.3, "change_of_the_vacuum_level_from_the_clean_face's_in_r²SCAN_eV": -0.1}, "lines": [{"line": "Si 2p3/2", "atom": "Si1", "which_is": "Si in SiMe3(OH) (which has no bond to the surface), bonded to O and 3 C", "atoms_like_it_with_itself": 1, "bond_lengths_ang": {"O": [1.68], "C": [1.86, 1.86, 1.86]}, "height_over_the_clean_face's_outermost_heavy_atom_ang": 0.1, "binding_energy_eV": {"r²SCAN": 106.19, "HSE06": 106.21, "PBEsol": 106.12}, "shifts": [{"from": "the substrate's own line", "eV": {"r²SCAN": -2.67, "HSE06": -2.7, "PBEsol": -2.47}, "initial-state_part_in_r²SCAN_eV": -2.51, "final-state_part_in_r²SCAN_eV": -0.16}, {"from": "free SiMe3(OH)'s Si bonded to O and 3 C", "eV": {"r²SCAN": -0.28, "HSE06": -0.29, "PBEsol": -0.34}, "initial-state_part_in_r²SCAN_eV": 0.43, "final-state_part_in_r²SCAN_eV": -0.71}], "in_r²SCAN": {"bader_charge_without_and_with_the_hole_e": [2.9, 2.14], "species'_gain_of_bader_electrons_with_the_hole": 0.07, "correction_for_the_hole's_images_already_included_eV": 2.39}}, {"line": "O 1s", "atom": "O2", "which_is": "O in SiMe3(OH) (which has no bond to the surface), bonded to H and Si", "atoms_like_it_with_itself": 1, "bond_lengths_ang": {"H": [0.97], "Si": [1.68]}, "hydrogen_bonds": ["accepted from O, 1.60 Å from the H", "donated to O, 1.87 Å from the H"], "height_over_the_clean_face's_outermost_heavy_atom_ang": -0.6, "binding_energy_eV": {"r²SCAN": 537.8, "HSE06": 537.75, "PBEsol": 537.76}, "shifts": [{"from": "the substrate's own line", "eV": {"r²SCAN": -0.4, "HSE06": -0.42, "PBEsol": -0.4}, "initial-state_part_in_r²SCAN_eV": -0.61, "final-state_part_in_r²SCAN_eV": 0.21}, {"from": "free SiMe3(OH)'s O bonded to H and Si", "eV": {"r²SCAN": -0.33, "HSE06": -0.34, "PBEsol": -0.38}, "initial-state_part_in_r²SCAN_eV": 0.75, "final-state_part_in_r²SCAN_eV": -1.08}], "in_r²SCAN": {"bader_charge_without_and_with_the_hole_e": [-1.51, -0.89], "species'_gain_of_bader_electrons_with_the_hole": 0.11, "correction_for_the_hole's_images_already_included_eV": 2.32}}, {"line": "C 1s", "atom": "C3", "which_is": "C in SiMe3(OH) (which has no bond to the surface), bonded to 3 H and Si", "atoms_like_it_with_itself": 3, "bond_lengths_ang": {"H": [1.09, 1.09, 1.09], "Si": [1.86]}, "height_over_the_clean_face's_outermost_heavy_atom_ang": 0.6, "binding_energy_eV": {"r²SCAN": 289.42, "HSE06": 289.45, "PBEsol": 289.43}, "shifts": [{"from": "free SiMe3(OH)'s C bonded to 3 H and Si", "eV": {"r²SCAN": -0.44, "HSE06": -0.44, "PBEsol": -0.48}, "initial-state_part_in_r²SCAN_eV": 0.24, "final-state_part_in_r²SCAN_eV": -0.68}], "in_r²SCAN": {"bader_charge_without_and_with_the_hole_e": [-0.76, -1.39], "species'_gain_of_bader_electrons_with_the_hole": 0.05, "range_of_the_like_atoms'_initial-state_shifts_from_this_one_eV": [-0.15, 0.13], "correction_for_the_hole's_images_already_included_eV": 2.41}}], "agreement_of_the_functionals": {"shifts_whose_sign_they_agree_on": 5, "shifts_whose_sign_they_disagree_on": 0, "their_mean_span": "0.08 eV, or 10% of the shifts' mean size"}, "clean_face's_top_atoms'_binding_energies_in_r²SCAN_eV": ["O bonded to H and Si, 0.0 Å deep: 537.80", "O bonded to H and Si, 0.4 Å deep: 538.92", "Si bonded to 4 O, 1.7 Å deep: 108.88", "O bonded to 2 Si, 2.8 Å deep: 538.15"], "structure": {"about": "In Å, with z along the outward normal. The atoms with lines are numbered, and the rest of the species and the slab's nearest atoms follow.", "cell_ang": [[12.048, 0.0, 0.0], [-0.184, 12.041, 0.0], [0.0, 0.0, 23.0]], "atoms": ["Si1 0.00 0.00 0.00", "O2 -1.52 -0.06 -0.73", "C3 0.25 1.79 0.42", "C 1.31 -0.59 -1.17", "H 2.29 -0.51 -0.69", "H 1.34 0.02 -2.08", "H 1.17 -1.63 -1.46", "C -0.05 -1.09 1.51", "H -0.83 -0.77 2.21", "H 0.91 -1.07 2.04", "H -0.25 -2.13 1.24", "H 1.19 1.93 0.95", "H 0.30 2.40 -0.48", "H -0.56 2.18 1.05", "H -1.98 -0.91 -0.71", "H -2.56 1.14 -0.58", "O -3.04 -2.46 -0.61", "H -3.16 -2.94 0.21", "O -12.39 3.76 -2.61", "O -3.24 1.87 -0.51", "O -7.06 -0.65 -0.13", "O -12.64 1.17 -3.69", "O -11.42 -3.84 -3.04", "O -3.62 -1.59 -2.92", "O -8.09 -2.72 -1.34", "Si -4.04 -2.72 -1.87", "O -12.41 -1.50 -4.09", "Si -6.96 -1.57 -1.43", "H -6.77 0.27 -0.24", "O -14.21 4.33 -0.90", "O -7.21 -0.68 -2.79", "Si -13.19 5.03 -1.94", "O -9.61 -4.77 -1.38", "Si -13.18 2.71 -3.58", "Si -12.35 -3.14 -4.17", "Si -13.05 -0.10 -4.65"]}, "run_times": ["the ground state of a slab in VASP, in PBEsol and then r²SCAN and then HSE06, with its answer to a field (116 atoms): 742 s on 16 vCPUs (Intel Xeon).", "a core hole of a slab in VASP, in PBEsol and then r²SCAN and then HSE06, 3 runs (116 atoms): 462 to 618 s each on 16 vCPUs (AMD EPYC, Intel Xeon)."]}